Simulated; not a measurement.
{"formula": "YMgCu2", "space_group": "P6_3/mmc", "property": "surface energy and work function", "of": {"face": "(1 0 -1 1)", "terminations": ["Mg, with Y at 0.30 Å beneath it as cut", "Y, with Cu at 0.61 Å beneath it as cut"]}, "method": {"name": "r²SCAN on a slab", "program": "dft", "known_error": "In our r²SCAN tests, work functions were 0.2 eV too low on average and up to 0.7 (37 faces of 16 crystals), and five elements' mean surface energies within 21% of measurement; compounds' are untested."}, "notes": ["The surface stress is rough: in our test on one face of a metal, it went from 0.8 to 1.9 N/m with the mesh and the thickness.", "The slab's two sides differ, so its energy and stress are their means, and any pair of numbers is in the order of the terminations.", "The slab is bare and stoichiometric. A learned potential (PET-OMat) chose its cut and starting positions, from which r²SCAN relaxed it, with its middle held. A reconstruction may have been missed, and no other thickness was tried."], "caution": "The crystal's structure or ground state is in some doubt; see the notes after the results.", "structure": {"cell": {"a": 4.525, "c": 8.354}, "sites": [["Y", "2c", "1/3", "2/3", 0.25], ["Mg", "2a", 0, 0, 0], ["Cu", "4f", "1/3", "2/3", 0.5896]], "relaxed_in": "r²SCAN", "starting_structure": "a calculated one from the Alexandria database", "slab": {"atoms": 24, "thickness_A": 10.6, "surface_cell": {"a": 4.52, "b": 9.5, "gamma": 76.2}}}, "values": {"mean_surface_energy_J_per_m2": 1.35, "work_function_eV": [3.09, 2.93], "mean_tensile_surface_stress_averaged_over_directions_N_per_m": 1.2, "outer_atoms_move_out_from_slab_middle_A": [{"Mg": -0.16}, {"Y": -0.16}]}, "ground_state": {"method": "r²SCAN", "program": "dft", "energy_above_hull_meV_per_atom": 20, "magnetic_order": "none"}, "notes_on_the_results": {"notes": ["The cut breaks 16.8 Y–Mg (3.34 Å), 14.4 Y–Cu (2.84 to 2.94 Å), 12.0 Mg–Cu (2.72 Å) and 7.2 Cu–Cu (3.01 Å) bonds per nm², for the two new faces together.", "Another cut of this face gives 1.34 J/m².", "The remaining notes are on the crystal's structure and ground state.", "Learned potentials relaxed some other structures of this formula and put them higher, and DFT didn't calculate them, so one may still be lower."]}, "run_times": {"this_property": ["The learned potential PET-OMat, first guess at the structure, which DFT may not use (8 atoms): 8 s on 4 vCPUs (Intel Xeon).", "The learned potential PET-OMat, screening and relaxations of candidate slabs, 3 runs (at most 112 atoms): from 42 s (1 face) to 3.2 min (13 faces) on 16 vCPUs (Intel Xeon), summing to 4.6 min.", "r²SCAN relaxation in a fixed cell, 5 runs (cell with vacuum): from 19 s (16 atoms, 64 k-points, 4 steps) to 98 s (48 atoms, 20 k-points, 4 steps) on 16 vCPUs, summing to 4.7 min.", "r²SCAN single point, 4 runs: from 10 s (8 atoms, 1,152 k-points) to 81 s (8 atoms, 1,368 k-points) on 4 vCPUs (AMD EPYC), summing to 2.7 min.", "r²SCAN single point, 6 runs: from 23 s (16 atoms, 714 k-points) to 65 s (48 atoms, 42 k-points, cell with vacuum) on 16 vCPUs (AMD EPYC), summing to 4.4 min.", "Together these used 3.9 vCPU-hours.", "These runs were for 5 cuts of its faces together."]}}